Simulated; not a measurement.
{"formula": "EuAl2Si2O8", "space_group": "P-3", "property": "refractive index and optical absorption", "method": {"name": "r²SCAN by independent particles, moved to HSE06's gap, without excitons, local fields, phonons or spin–orbit coupling", "program": "dft", "known_error": "We have no test on magnets, and in our tests on 54 other crystals with direct gaps over 1.2 eV, it missed the refractive index measured below the gap by 3% on average."}, "notes": ["The onsets share the error of HSE06's gap. In our tests on three rock-salt chalcogenides of divalent europium, HSE06's gap was 1 to 1.5 eV narrower than the measured one, and we have no test on its other compounds.", "The remaining notes are on the crystal's structure and ground state.", "r²SCAN can make the volume of a compound of divalent Eu 5% too small.", "r²SCAN puts europium's filled 4f states too high, so the real gap may be much wider than r²SCAN's.", "r²SCAN can choose the wrong magnetic order, or give one to a crystal that really has none."], "caution": "Some of these results are doubtful; see the notes after them.", "structure": {"cell": {"a": 5.198, "c": 7.601}, "sites": [["Eu", "1a", 0, 0, 0], ["Al", "2d", "1/3", "2/3", 0.2889], ["Si", "2d", "1/3", "2/3", 0.7215], ["O", "2d", "1/3", "2/3", 0.5129], ["O", "6g", 0.0124, 0.4105, 0.799]], "relaxed_in": "r²SCAN", "starting_structure": "a calculated one, made by putting other elements into a structure from the Materials Project or the Crystallography Open Database and relaxing it with the learned potential PET-OMat"}, "values": {"refractive_index_at_long_wavelengths": 1.56, "electronic_permittivity": 2.44, "refractive_index_at_589_nm": 1.58, "refractive_index_at_589_nm_by_polarisation": {"across c": 1.57, "along c": 1.58}, "birefringence_at_long_wavelengths": 0.005, "birefringence_at_589_nm": 0.005, "abbe_number": 56, "onset_of_direct_absorption_at_1_per_μm_eV": 4.61, "onset_above_band_gap_eV": 1.64, "onset_of_direct_absorption_at_10_per_μm_eV": 5.01, "direct_absorption_at_589_nm_per_μm": 0, "efficiency_of_an_ideal_solar_cell_0.5_μm_thick_by_direct_absorption_percent": 0.1}, "ground_state": {"method": "r²SCAN", "program": "dft", "energy_above_hull_meV_per_atom": 0, "magnetic_order": "ferromagnetic", "kind_of_order_is_decided_in_this_method": false}, "notes_on_the_results": {"notes": ["Every transition is moved up by 2.30 eV, which makes the least direct gap 2.99 eV, as in HSE06. The band gap in HSE06 is 2.97 eV, and without phonons nothing is absorbed between the two.", "The transition across r²SCAN's least direct gap, at Γ, is forbidden or nearly so: its Kane energy 2|p|²/m is under 0.01 eV. No transition at that point up to 3.0 eV higher has a mean Kane energy of 1 eV.", "Direct absorption that is under 1 per μm, but can still matter in a thick piece, begins at the least direct gap of 2.99 eV.", "The polarisations' onsets lie close together: their spread, from where one reaches 1 per μm to where all do, is 0.02 eV.", "Up to 10 eV, the mean ε₂, smoothed by 0.1 eV, has a peak of 0.97 at 5.2 eV.", "Sunlight (AM1.5G) offers 2.0 mA/cm² above the band gap of 2.97 eV, of which a film 500 nm thick on a mirror, with no reflection at its front, absorbs 0.1. With only the radiative loss of a perfect absorber with that gap, a film's efficiency would be 0.1%. That is as uncertain as the absorption near the edge.", "The shift exceeds the gap that it corrects, so the strength of the absorption near the edge is uncertain. Where that absorption is strong, the index is uncertain too, even at long wavelengths. In a magnet one shift for all transitions is crude, and those within an ion's own shell, which colour many such crystals, are missing. r²SCAN misplaces the f levels of Eu, so the transitions from or to them are unreliable.", "The remaining notes are on the crystal's structure and ground state.", "The magnetic order is undecided, since the lowest states are too close to rank with confidence.", "The gap depends on the order: in r²SCAN and on the same k-points, another state, with opposed spins and no net moment, has a gap that is 0.07 eV wider."]}, "run_times": {"this_property": ["HSE06 single point with band energies (13 atoms, 48 k-points, bands at 2 k-points, spin-polarised): 57 s on 16 vCPUs (Intel Xeon).", "r²SCAN single point with independent-particle optics (13 atoms, 192 k-points, 94 bands, k·p interpolation between the k-points, spin-polarised): 42 s on 16 vCPUs (Intel Xeon).", "r²SCAN single point with independent-particle optics (13 atoms, 192 k-points, 1 k-point for the optics, 30 empty bands, spin-polarised): 10 s on 16 vCPUs (AMD EPYC).", "Together these used 29 vCPU-minutes."]}}